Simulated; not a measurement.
{"formula": "LiGaRh4O8", "space_group": "F-43m", "property": "piezoelectric response", "method": {"name": "r²SCAN, from the Berry phases and stresses of strained cells, the Born charges and the vibrations at Γ, at 0 K", "program": "dft", "known_error": "In our tests of r²SCAN on three crystals like wurtzite, d₃₃ was 2 to 20% from the measured one, and a soft crystal's coefficients, or those whose electrons' and atoms' parts largely cancel, can be much further off."}, "notes": ["The coefficients are the independent ones of one domain, in Voigt's notation, with x along a and y in the plane of a and b. e is for a held strain, and d for a free crystal. Both change sign in the inverted crystal.", "The remaining notes are on the crystal's structure and ground state.", "In our tests on compounds of Rh, Ir, Pd, Pt or Au with oxygen or a halogen, the gap in r²SCAN was typically 30 to 50% narrower than HSE06's, which may itself be too wide."], "caution": "Some of these results are doubtful; see the notes after them.", "values": {"largest_longitudinal_e_C_per_m2": 0.05, "largest_longitudinal_d_pC_per_N": 0.4, "largest_shear_d_pC_per_N": 0.7, "size_of_hydrostatic_d_pC_per_N": 0.0, "largest_longitudinal_g_mV_m_per_N": 4.3, "largest_thickness_coupling_k2_percent": 0.0, "largest_shear_thickness_coupling_k2_percent": 0.0, "largest_clamped_film_e31f_C_per_m2": 0.05, "largest_harvesting_figure_GPa": 0.03, "e_C_per_m2": {"e14": -0.04}, "d_pC_per_N": {"d14": -0.7}, "elastic_constants_GPa": {"C11": 256, "C12": 134, "C44": 64.2}}, "structure": {"cell": {"a": 8.472}, "sites": [["Li", "4a", 0, 0, 0], ["Ga", "4c", 0.25, 0.25, 0.25], ["Rh", "16e", 0.6269, 0.6269, 0.6269], ["O", "16e", 0.3792, 0.3792, 0.3792], ["O", "16e", 0.8637, 0.8637, 0.8637]], "relaxed_in": "r²SCAN", "starting_structure": "a calculated one from the Materials Cloud three-dimensional crystals database, as copied in the data set Massive Atomic Diversity"}, "ground_state": {"method": "r²SCAN", "program": "dft", "energy_above_hull_meV_per_atom": 11, "magnetic_order": "none"}, "notes_on_the_results": {"notes": ["The longitudinal e is largest in size along [111], at −0.05 C/m². Of that, −0.17 comes from the electrons with the atoms held, and +0.12 from the atoms' shifts, to which the vibration at 496 cm⁻¹ (86% O, by kinetic energy) gives +0.08.", "A plate's most nearly longitudinal thickness vibration has a coupling k² of under 0.1%, however the plate is cut. A shear thickness vibration's k² is under 0.1% in any cut.", "In a film that its substrate holds in the plane, the transverse coefficient e₃₁,f, which is the charge on its faces for a stretch in the plane, is up to 0.05 C/m² in size, with the film's normal along (x, y, z) = (0.48, 0.48, 0.73). With that normal, e₃₁,f is +0.05 C/m² for a stretch along (x, y, z) = (0.71, −0.71, 0.00), against +0.03 for one across that. Of the +0.05, +0.18 comes from the electrons with the atoms held, and −0.13 from the atoms' shifts, to which the vibration at 496 cm⁻¹ (86% O, by kinetic energy) gives −0.09. The harvesting figure e₃₁,f²/ε is under 0.1 GPa.", "In size, the largest longitudinal d is 0.4 pC/N, along [111]. The largest voltage coefficient g of a plate with electrodes on its faces, which is d over the free crystal's permittivity, both along its normal, is 4.3 mV m/N, along [111]. The largest shear coefficient of any cut is 0.7 pC/N in size, with the field along [001], and the shear in the plane normal to the field. The crystal isn't polar, so an equal pressure on all sides gives no polarisation.", "No total e here reaches 0.1 C/m², and two programs' values can differ by 0.02 C/m², so e and the figures that follow from it are rough."]}, "run_times": {"this_property": ["r²SCAN DFPT Γ-point phonons, permittivity and Born charges with their ground state (14 atoms, 6×6×6 k-mesh, further k-points of its own for the field's response): 51 s on 16 vCPUs (AMD EPYC).", "r²SCAN single point with Berry-phase polarisation, 3 runs (14 atoms, 6×6×6 k-mesh): 11 to 21 s each on 4 vCPUs (AMD EPYC), summing to 51 s.", "Together these used 17 vCPU-minutes."]}}